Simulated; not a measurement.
{"material": "amorphous Pr₀.₉Ti₀.₁O₀.₉₄N₀.₄ on 4H-SiC", "family": "amorphous insulators on GaN and silicon carbide", "design": {"channel": "4H-SiC", "host": "Pr", "guest": "Ti", "share": 0.1, "nitrogen": 0.3}, "what": "one periodic stack of amorphous Pr₀.₉Ti₀.₁O₀.₉₄N₀.₄ and 4H-SiC(0001), with two interfaces", "formula": "Pr35Ti4C120H24N19O44Si120", "method": "Quenched from the melt with the learned potential PET-MAD, and partly relaxed in r²SCAN (our DFT code) with the channel's inner planes held. The barriers use this stack's line-up, HSE06 edges for the channel, and dielectric-dependent PBE0 edges for the vibrating glass. The channel is two mirrored halves, whose backs are capped with hydrogen and face each other across a gap.", "check_against_measurements": {"summary": "Barriers for holes were compared with 18 photoemission values from three groups, mostly of simple oxides on GaN. A change of insulator within one group's values was 0.63 eV off, against 1.03 eV for predicting no change, but among the metal oxides alone it was hardly better than predicting no change. Barriers for electrons failed the same check (1.6 eV off, no better than no change), and oxynitrides, the interface's own dipole and the other properties are unchecked.", "properties": {"barrier for holes": {"bar": "missed, with an error in a change of 0.63 eV, where 0.5 was allowed and predicting no change gives 1.03", "least_change_taken_as_resolved": "0.65 eV"}}, "failed": {"barrier for electrons": "an error in a change of 1.63 eV, against a bar of 0.50 and 1.60 for predicting no change"}}, "known_limit": "Against 12 measured cases on GaN and SiC, ten of this method's conduction edges were within about 0.8 eV, as often high as low. MgO's was about 3 eV too low, and that of an oxide of Al and Ti 1.5 eV too high. So a change in the barrier for electrons between insulators was no better than predicting none. Where our DFT code holds a lanthanide's 4f shell in the core, it uses pslibrary's PAW files with an added f projector. That projector was set by agreement with VASP, so a repeat in VASP isn't wholly independent.", "caveats": ["The learned potential treated Pr as La. DFT has Pr with its 4f shell in the core, so the edges leave out any 4f levels.", "By our own rule, a cell is partly crystallised if its cations' strongest Bragg peak is over half a perfect crystal's. Glassy ones have 0.15 to 0.4 of it, and some lie between.", "The hybrid's gaps of these glasses can miss those of real films by about 2 eV either way. Silica's is 9.9 eV against a measured 8.9 (Afanas'ev and Stesmans, 2000), and MgO's barriers on GaN are 2.3 eV for holes and 0.1 for electrons, against a measured 1.2 and 2.8 (Supardan and colleagues, 2019)."], "quench_ps": 13.8, "partly_crystallised": false, "strongest_bragg_peak_of_the_cations": 0.282, "barriers_ev": {"electrons": -0.841, "holes": 0.957}, "r2scan_gap_at_one_k_point_ev": 0.998, "largest_force_left_ev_angstrom": 0.246, "structure_from_learned_potential": {"lattice_angstrom": [[9.228, 5.328, 0.0], [-9.228, 5.328, 0.0], [0.0, 0.0, 48.348]], "sites_fractional": [["Si", 0.0058, 0.5081, 0.5654], ["Si", 0.1605, 0.8318, 0.5663], ["Si", 0.9927, 0.998, 0.567], ["Si", 0.1693, 0.3388, 0.5694], ["Si", 0.3318, 0.6745, 0.5666], ["Si", 0.3254, 0.1597, 0.5706], ["Si", 0.5096, 0.4958, 0.5703], ["Si", 0.6595, 0.8318, 0.5682], ["Si", 0.5006, 0.0045, 0.5701], ["Si", 0.6737, 0.3345, 0.5667], ["Si", 0.8342, 0.6659, 0.5544], ["Si", 0.8352, 0.1676, 0.5674], ["C", 0.1674, 0.6707, 0.5521], ["C", 0.3306, 0.9988, 0.555], ["C", 0.1631, 0.1674, 0.5555], ["C", 0.3396, 0.5041, 0.5565], ["C", 0.4991, 0.8375, 0.5541], ["C", 0.4998, 0.3281, 0.5555], ["C", 0.6665, 0.666, 0.5537], ["C", 0.8287, 0.9985, 0.5539], ["C", 0.6687, 0.1671, 0.5543], ["C", 0.8357, 0.4995, 0.5519], ["C", 0.999, 0.8364, 0.5521], ["C", 0.0026, 0.3368, 0.5545], ["Si", 0.1678, 0.6678, 0.5141], ["Si", 0.3338, 0.0003, 0.5158], ["Si", 0.1663, 0.1674, 0.5159], ["Si", 0.3346, 0.5002, 0.5161], ["Si", 0.4999, 0.835, 0.5153], ["Si", 0.4987, 0.3314, 0.5159], ["Si", 0.6646, 0.6664, 0.514], ["Si", 0.8322, 0.0002, 0.5151], ["Si", 0.6661, 0.1657, 0.5153], ["Si", 0.8333, 0.4983, 0.513], ["Si", 0.0014, 0.8357, 0.5132], ["Si", 0.001, 0.3335, 0.5152], ["C", 0.1667, 0.5, 0.5018], ["C", 0.3333, 0.8333, 0.5018], ["C", 0.1667, 1.0, 0.5018], ["C", 0.3333, 0.3333, 0.5018], ["C", 0.5, 0.6667, 0.5018], ["C", 0.5, 0.1667, 0.5018], ["C", 0.6667, 0.5, 0.5018], ["C", 0.8333, 0.8333, 0.5018], ["C", 0.6667, 1.0, 0.5018], ["C", 0.8333, 0.3333, 0.5018], ["C", 0.0, 0.6667, 0.5018], ["C", 0.0, 0.1667, 0.5018], ["Si", 0.1667, 0.5, 0.4627], ["Si", 0.3333, 0.8333, 0.4627], ["Si", 0.1667, 1.0, 0.4627], ["Si", 0.3333, 0.3333, 0.4627], ["Si", 0.5, 0.6667, 0.4627], ["Si", 0.5, 0.1667, 0.4627], ["Si", 0.6667, 0.5, 0.4627], ["Si", 0.8333, 0.8333, 0.4627], ["Si", 0.6667, 1.0, 0.4627], ["Si", 0.8333, 0.3333, 0.4627], ["Si", 0.0, 0.6667, 0.4627], ["Si", 0.0, 0.1667, 0.4627], ["C", 0.1667, 0.6667, 0.4496], ["C", 0.3333, 0.0, 0.4496], ["C", 0.1667, 0.1667, 0.4496], ["C", 0.3333, 0.5, 0.4496], ["C", 0.5, 0.8333, 0.4496], ["C", 0.5, 0.3333, 0.4496], ["C", 0.6667, 0.6667, 0.4496], ["C", 0.8333, 0.0, 0.4496], ["C", 0.6667, 0.1667, 0.4496], ["C", 0.8333, 0.5, 0.4496], ["C", 0.0, 0.8333, 0.4496], ["C", 0.0, 0.3333, 0.4496], ["Si", 0.1667, 0.6667, 0.4106], ["Si", 0.3333, 0.0, 0.4106], ["Si", 0.1667, 0.1667, 0.4106], ["Si", 0.3333, 0.5, 0.4106], ["Si", 0.5, 0.8333, 0.4106], ["Si", 0.5, 0.3333, 0.4106], ["Si", 0.6667, 0.6667, 0.4106], ["Si", 0.8333, 0.0, 0.4106], ["Si", 0.6667, 0.1667, 0.4106], ["Si", 0.8333, 0.5, 0.4106], ["Si", 0.0, 0.8333, 0.4106], ["Si", 0.0, 0.3333, 0.4106], ["C", 1.0, 0.5, 0.3977], ["C", 0.1667, 0.8333, 0.3977], ["C", 0.0, 0.0, 0.3977], ["C", 0.1667, 0.3333, 0.3977], ["C", 0.3333, 0.6667, 0.3977], ["C", 0.3333, 0.1667, 0.3977], ["C", 0.5, 0.5, 0.3977], ["C", 0.6667, 0.8333, 0.3977], ["C", 0.5, 1.0, 0.3977], ["C", 0.6667, 0.3333, 0.3977], ["C", 0.8333, 0.6667, 0.3977], ["C", 0.8333, 0.1667, 0.3977], ["Si", 1.0, 0.5, 0.3585], ["Si", 0.1667, 0.8333, 0.3585], ["Si", 0.0, 0.0, 0.3585], ["Si", 0.1667, 0.3333, 0.3585], ["Si", 0.3333, 0.6667, 0.3585], ["Si", 0.3333, 0.1667, 0.3585], ["Si", 0.5, 0.5, 0.3585], ["Si", 0.6667, 0.8333, 0.3585], ["Si", 0.5, 1.0, 0.3585], ["Si", 0.6667, 0.3333, 0.3585], ["Si", 0.8333, 0.6667, 0.3585], ["Si", 0.8333, 0.1667, 0.3585], ["C", 0.1667, 0.6667, 0.3455], ["C", 0.3333, 0.0, 0.3455], ["C", 0.1667, 0.1667, 0.3455], ["C", 0.3333, 0.5, 0.3455], ["C", 0.5, 0.8333, 0.3455], ["C", 0.5, 0.3333, 0.3455], ["C", 0.6667, 0.6667, 0.3455], ["C", 0.8333, 0.0, 0.3455], ["C", 0.6667, 0.1667, 0.3455], ["C", 0.8333, 0.5, 0.3455], ["C", 0.0, 0.8333, 0.3455], ["C", 0.0, 0.3333, 0.3455], ["H", 0.1667, 0.6667, 0.3233], ["H", 0.3333, 0.0, 0.3233], ["H", 0.1667, 0.1667, 0.3233], ["H", 0.3333, 0.5, 0.3233], ["H", 0.5, 0.8333, 0.3233], ["H", 0.5, 0.3333, 0.3233], ["H", 0.6667, 0.6667, 0.3233], ["H", 0.8333, 0.0, 0.3233], ["H", 0.6667, 0.1667, 0.3233], ["H", 0.8333, 0.5, 0.3233], ["H", 0.0, 0.8333, 0.3233], ["H", 0.0, 0.3333, 0.3233], ["Si", 0.9965, 0.5048, 0.9983], ["Si", 0.1632, 0.8385, 0.0006], ["Si", 0.0088, 0.0099, 0.9992], ["Si", 0.1706, 0.3416, 0.0003], ["Si", 0.3281, 0.6694, 0.9969], ["Si", 0.3362, 0.168, 0.0071], ["Si", 0.501, 0.4981, 0.9981], ["Si", 0.6642, 0.8348, 0.9986], ["Si", 0.495, 0.9981, 0.9997], ["Si", 0.6652, 0.3281, 0.0004], ["Si", 0.8345, 0.6751, 0.9993], ["Si", 0.8339, 0.167, 0.9987], ["C", 0.1633, 0.6692, 0.0123], ["C", 0.3324, 0.9988, 0.0147], ["C", 0.1708, 0.1752, 0.0145], ["C", 0.3365, 0.5058, 0.0123], ["C", 0.4971, 0.8331, 0.0121], ["C", 0.5042, 0.336, 0.0143], ["C", 0.6651, 0.6684, 0.0122], ["C", 0.8344, 0.0014, 0.012], ["C", 0.6659, 0.1632, 0.013], ["C", 0.8303, 0.5022, 0.0121], ["C", 0.9993, 0.8387, 0.0136], ["C", 0.9995, 0.3369, 0.0119], ["Si", 0.166, 0.6666, 0.0514], ["Si", 0.3333, 0.9993, 0.0531], ["Si", 0.1671, 0.1681, 0.053], ["Si", 0.3344, 0.5018, 0.0513], ["Si", 0.4994, 0.8328, 0.0513], ["Si", 0.501, 0.3344, 0.0529], ["Si", 0.6661, 0.6671, 0.0514], ["Si", 0.8331, 0.9999, 0.0513], ["Si", 0.6668, 0.1656, 0.0519], ["Si", 0.8332, 0.5007, 0.0515], ["Si", 0.9992, 0.8338, 0.0521], ["Si", 0.9999, 0.3342, 0.0514], ["C", 0.1667, 0.5, 0.065], ["C", 0.3333, 0.8333, 0.065], ["C", 0.1667, 1.0, 0.065], ["C", 0.3333, 0.3333, 0.065], ["C", 0.5, 0.6667, 0.065], ["C", 0.5, 0.1667, 0.065], ["C", 0.6667, 0.5, 0.065], ["C", 0.8333, 0.8333, 0.065], ["C", 0.6667, 1.0, 0.065], ["C", 0.8333, 0.3333, 0.065], ["C", 0.0, 0.6667, 0.065], ["C", 0.0, 0.1667, 0.065], ["Si", 0.1667, 0.5, 0.1042], ["Si", 0.3333, 0.8333, 0.1042], ["Si", 0.1667, 1.0, 0.1042], ["Si", 0.3333, 0.3333, 0.1042], ["Si", 0.5, 0.6667, 0.1042], ["Si", 0.5, 0.1667, 0.1042], ["Si", 0.6667, 0.5, 0.1042], ["Si", 0.8333, 0.8333, 0.1042], ["Si", 0.6667, 1.0, 0.1042], ["Si", 0.8333, 0.3333, 0.1042], ["Si", 0.0, 0.6667, 0.1042], ["Si", 0.0, 0.1667, 0.1042], ["C", 0.1667, 0.6667, 0.1172], ["C", 0.3333, 0.0, 0.1172], ["C", 0.1667, 0.1667, 0.1172], ["C", 0.3333, 0.5, 0.1172], ["C", 0.5, 0.8333, 0.1172], ["C", 0.5, 0.3333, 0.1172], ["C", 0.6667, 0.6667, 0.1172], ["C", 0.8333, 0.0, 0.1172], ["C", 0.6667, 0.1667, 0.1172], ["C", 0.8333, 0.5, 0.1172], ["C", 0.0, 0.8333, 0.1172], ["C", 0.0, 0.3333, 0.1172], ["Si", 0.1667, 0.6667, 0.1562], ["Si", 0.3333, 0.0, 0.1562], ["Si", 0.1667, 0.1667, 0.1562], ["Si", 0.3333, 0.5, 0.1562], ["Si", 0.5, 0.8333, 0.1562], ["Si", 0.5, 0.3333, 0.1562], ["Si", 0.6667, 0.6667, 0.1562], ["Si", 0.8333, 0.0, 0.1562], ["Si", 0.6667, 0.1667, 0.1562], ["Si", 0.8333, 0.5, 0.1562], ["Si", 0.0, 0.8333, 0.1562], ["Si", 0.0, 0.3333, 0.1562], ["C", 1.0, 0.5, 0.1691], ["C", 0.1667, 0.8333, 0.1691], ["C", 0.0, 0.0, 0.1691], ["C", 0.1667, 0.3333, 0.1691], ["C", 0.3333, 0.6667, 0.1691], ["C", 0.3333, 0.1667, 0.1691], ["C", 0.5, 0.5, 0.1691], ["C", 0.6667, 0.8333, 0.1691], ["C", 0.5, 1.0, 0.1691], ["C", 0.6667, 0.3333, 0.1691], ["C", 0.8333, 0.6667, 0.1691], ["C", 0.8333, 0.1667, 0.1691], ["Si", 1.0, 0.5, 0.2083], ["Si", 0.1667, 0.8333, 0.2083], ["Si", 0.0, 0.0, 0.2083], ["Si", 0.1667, 0.3333, 0.2083], ["Si", 0.3333, 0.6667, 0.2083], ["Si", 0.3333, 0.1667, 0.2083], ["Si", 0.5, 0.5, 0.2083], ["Si", 0.6667, 0.8333, 0.2083], ["Si", 0.5, 1.0, 0.2083], ["Si", 0.6667, 0.3333, 0.2083], ["Si", 0.8333, 0.6667, 0.2083], ["Si", 0.8333, 0.1667, 0.2083], ["C", 0.1667, 0.6667, 0.2214], ["C", 0.3333, 0.0, 0.2214], ["C", 0.1667, 0.1667, 0.2214], ["C", 0.3333, 0.5, 0.2214], ["C", 0.5, 0.8333, 0.2214], ["C", 0.5, 0.3333, 0.2214], ["C", 0.6667, 0.6667, 0.2214], ["C", 0.8333, 0.0, 0.2214], ["C", 0.6667, 0.1667, 0.2214], ["C", 0.8333, 0.5, 0.2214], ["C", 0.0, 0.8333, 0.2214], ["C", 0.0, 0.3333, 0.2214], ["H", 0.1667, 0.6667, 0.2435], ["H", 0.3333, 0.0, 0.2435], ["H", 0.1667, 0.1667, 0.2435], ["H", 0.3333, 0.5, 0.2435], ["H", 0.5, 0.8333, 0.2435], ["H", 0.5, 0.3333, 0.2435], ["H", 0.6667, 0.6667, 0.2435], ["H", 0.8333, 0.0, 0.2435], ["H", 0.6667, 0.1667, 0.2435], ["H", 0.8333, 0.5, 0.2435], ["H", 0.0, 0.8333, 0.2435], ["H", 0.0, 0.3333, 0.2435], ["O", 0.0621, 0.6332, 0.8906], ["Pr", 0.2145, 0.4008, 0.6957], ["N", 0.9497, 0.7307, 0.8143], ["N", 0.3879, 0.1996, 0.8595], ["N", 0.5452, 0.5019, 0.6052], ["O", 0.2747, 0.7679, 0.8312], ["Pr", 0.9527, 0.7806, 0.7555], ["Pr", 0.5645, 0.0696, 0.7529], ["N", 0.5048, 0.0137, 0.6054], ["O", 0.8095, 0.3423, 0.9135], ["O", 0.5885, 0.9421, 0.7968], ["N", 0.4249, 0.818, 0.7355], ["O", 0.1989, 0.2148, 0.7263], ["N", 0.4828, 0.6522, 0.8457], ["O", 0.0089, 0.3514, 0.7231], ["Ti", 0.996, 0.9288, 0.8138], ["O", 0.3214, 0.2897, 0.6658], ["Pr", 0.0949, 0.1718, 0.8747], ["N", 0.724, 0.695, 0.8977], ["Pr", 0.8008, 0.7193, 0.6149], ["N", 0.5003, 0.4733, 0.9633], ["Pr", 0.4608, 0.6942, 0.7996], ["O", 0.1824, 0.0465, 0.9071], ["O", 0.9693, 0.9689, 0.6003], ["O", 0.0678, 0.3642, 0.8574], ["O", 0.8682, 0.3693, 0.8092], ["Ti", 0.371, 0.1074, 0.893], ["Pr", 0.9701, 0.4462, 0.7639], ["N", 0.1953, 0.9757, 0.8097], ["O", 0.8398, 0.6896, 0.9657], ["O", 0.6523, 0.3055, 0.9672], ["Pr", 0.452, 0.051, 0.8315], ["Pr", 0.5774, 0.8028, 0.6997], ["O", 0.1664, 0.8635, 0.9677], ["O", 0.5713, 0.27, 0.7179], ["Pr", 0.7836, 0.304, 0.6945], ["O", 0.8028, 0.8137, 0.656], ["Pr", 0.9198, 0.3757, 0.6305], ["O", 0.4725, 0.9937, 0.9664], ["O", 0.46, 0.786, 0.6564], ["N", 0.5126, 0.2044, 0.791], ["Pr", 0.6278, 0.1136, 0.9322], ["Pr", 0.47, 0.6277, 0.9368], ["O", 0.0678, 0.6981, 0.7223], ["Pr", 0.5995, 0.5077, 0.7343], ["Pr", 0.946, 0.7496, 0.6833], ["O", 0.4919, 0.2594, 0.9163], ["Pr", 0.9171, 0.7163, 0.8696], ["O", 0.8344, 0.1694, 0.9646], ["O", 0.8076, 0.526, 0.7609], ["N", 0.7963, 0.7675, 0.7235], ["O", 0.7219, 0.0608, 0.7115], ["Pr", 0.5138, 0.4726, 0.872], ["O", 0.0286, 0.2887, 0.6633], ["Pr", 0.4064, 0.5809, 0.6264], ["O", 0.5281, 0.5239, 0.7794], ["Pr", 0.233, 0.7907, 0.9324], ["O", 0.8285, 0.1857, 0.764], ["Pr", 0.6771, 0.9882, 0.6329], ["Pr", 0.5226, 0.2785, 0.629], ["O", 0.1233, 0.8169, 0.599], ["O", 0.1793, 0.3445, 0.9664], ["N", 0.428, 0.9646, 0.8974], ["Ti", 0.2487, 0.8008, 0.7411], ["O", 0.1727, 0.3501, 0.6037], ["Ti", 0.1466, 0.781, 0.8081], ["O", 0.3083, 0.4577, 0.8999], ["Pr", 0.8233, 0.1201, 0.8087], ["N", 0.6455, 0.8046, 0.6028], ["O", 0.01, 0.5329, 0.5981], ["O", 0.6608, 0.8345, 0.9646], ["O", 0.1744, 0.9484, 0.6677], ["N", 0.3172, 0.6729, 0.9617], ["Pr", 0.2486, 0.5997, 0.8674], ["N", 0.8796, 0.0925, 0.9014], ["Pr", 0.2952, 0.1682, 0.7753], ["Pr", 0.1238, 0.1459, 0.6328], ["O", 0.3155, 0.6866, 0.6001], ["O", 0.8643, 0.5213, 0.6657], ["O", 0.7381, 0.4879, 0.8548], ["O", 0.9652, 0.0034, 0.7805], ["O", 0.9841, 0.5043, 0.9643], ["Pr", 0.9289, 0.0997, 0.733], ["N", 0.0463, 0.0429, 0.9655], ["O", 0.1686, 0.6938, 0.7758], ["O", 0.7125, 0.3552, 0.5996], ["N", 0.2868, 0.9905, 0.7447], ["Pr", 0.2845, 0.2096, 0.9491], ["N", 0.9206, 0.9705, 0.845], ["N", 0.3091, 0.1488, 0.6059], ["O", 0.6737, 0.1999, 0.6554], ["Pr", 0.8721, 0.915, 0.9365], ["Pr", 0.6962, 0.9017, 0.8713], ["Pr", 0.8422, 0.3379, 0.8661], ["O", 0.4576, 0.5556, 0.7065], ["Pr", 0.0124, 0.3478, 0.9356], ["O", 0.8447, 0.1678, 0.6013], ["Pr", 0.2955, 0.8719, 0.6298], ["Pr", 0.73, 0.4915, 0.9371], ["O", 0.6917, 0.1051, 0.8486], ["Pr", 0.3236, 0.1265, 0.6992], ["Pr", 0.6905, 0.4499, 0.8051]]}, "structure_after_r2scan": {"lattice_angstrom": [[9.228, 5.328, 0.0], [-9.228, 5.328, 0.0], [0.0, 0.0, 48.348]], "sites_fractional": [["Si", 0.0051, 0.5062, 0.5664], ["Si", 0.1596, 0.8297, 0.5661], ["Si", 0.9912, 0.9945, 0.5671], ["Si", 0.1694, 0.3376, 0.5688], ["Si", 0.3306, 0.6713, 0.5661], ["Si", 0.3273, 0.1594, 0.5699], ["Si", 0.5113, 0.4929, 0.57], ["Si", 0.6588, 0.8281, 0.5678], ["Si", 0.4984, 0.0011, 0.5698], ["Si", 0.6733, 0.3315, 0.5671], ["Si", 0.8342, 0.6644, 0.5553], ["Si", 0.8345, 0.1643, 0.5677], ["C", 0.166, 0.6681, 0.5523], ["C", 0.3301, 0.997, 0.5548], ["C", 0.1626, 0.1653, 0.5557], ["C", 0.3399, 0.5025, 0.5562], ["C", 0.4983, 0.835, 0.554], ["C", 0.5005, 0.3263, 0.5552], ["C", 0.6661, 0.6637, 0.5534], ["C", 0.8282, 0.996, 0.554], ["C", 0.6679, 0.1643, 0.5545], ["C", 0.8351, 0.4981, 0.5525], ["C", 0.9986, 0.8347, 0.5519], ["C", 0.0013, 0.3348, 0.5549], ["Si", 0.1674, 0.6671, 0.5143], ["Si", 0.3337, 0.9997, 0.5157], ["Si", 0.1658, 0.1668, 0.5159], ["Si", 0.3349, 0.5, 0.516], ["Si", 0.5, 0.8349, 0.5153], ["Si", 0.499, 0.331, 0.5158], ["Si", 0.665, 0.6661, 0.5138], ["Si", 0.832, 0.9999, 0.5152], ["Si", 0.6658, 0.1651, 0.5155], ["Si", 0.8333, 0.4981, 0.5133], ["Si", 0.0011, 0.8352, 0.5131], ["Si", 0.0007, 0.3334, 0.5155], ["C", 0.1667, 0.5, 0.5018], ["C", 0.3333, 0.8333, 0.5018], ["C", 0.1667, 1.0, 0.5018], ["C", 0.3333, 0.3333, 0.5018], ["C", 0.5, 0.6667, 0.5018], ["C", 0.5, 0.1667, 0.5018], ["C", 0.6667, 0.5, 0.5018], ["C", 0.8333, 0.8333, 0.5018], ["C", 0.6667, 1.0, 0.5018], ["C", 0.8333, 0.3333, 0.5018], ["C", 0.0, 0.6667, 0.5018], ["C", 0.0, 0.1667, 0.5018], ["Si", 0.1667, 0.5, 0.4627], ["Si", 0.3333, 0.8333, 0.4627], ["Si", 0.1667, 1.0, 0.4627], ["Si", 0.3333, 0.3333, 0.4627], ["Si", 0.5, 0.6667, 0.4627], ["Si", 0.5, 0.1667, 0.4627], ["Si", 0.6667, 0.5, 0.4627], ["Si", 0.8333, 0.8333, 0.4627], ["Si", 0.6667, 1.0, 0.4627], ["Si", 0.8333, 0.3333, 0.4627], ["Si", 0.0, 0.6667, 0.4627], ["Si", 0.0, 0.1667, 0.4627], ["C", 0.1667, 0.6667, 0.4496], ["C", 0.3333, 0.0, 0.4496], ["C", 0.1667, 0.1667, 0.4496], ["C", 0.3333, 0.5, 0.4496], ["C", 0.5, 0.8333, 0.4496], ["C", 0.5, 0.3333, 0.4496], ["C", 0.6667, 0.6667, 0.4496], ["C", 0.8333, 0.0, 0.4496], ["C", 0.6667, 0.1667, 0.4496], ["C", 0.8333, 0.5, 0.4496], ["C", 0.0, 0.8333, 0.4496], ["C", 0.0, 0.3333, 0.4496], ["Si", 0.1667, 0.6667, 0.4106], ["Si", 0.3333, 0.0, 0.4106], ["Si", 0.1667, 0.1667, 0.4106], ["Si", 0.3333, 0.5, 0.4106], ["Si", 0.5, 0.8333, 0.4106], ["Si", 0.5, 0.3333, 0.4106], ["Si", 0.6667, 0.6667, 0.4106], ["Si", 0.8333, 0.0, 0.4106], ["Si", 0.6667, 0.1667, 0.4106], ["Si", 0.8333, 0.5, 0.4106], ["Si", 0.0, 0.8333, 0.4106], ["Si", 0.0, 0.3333, 0.4106], ["C", 1.0, 0.5, 0.3977], ["C", 0.1667, 0.8333, 0.3977], ["C", 0.0, 0.0, 0.3977], ["C", 0.1667, 0.3333, 0.3977], ["C", 0.3333, 0.6667, 0.3977], ["C", 0.3333, 0.1667, 0.3977], ["C", 0.5, 0.5, 0.3977], ["C", 0.6667, 0.8333, 0.3977], ["C", 0.5, 1.0, 0.3977], ["C", 0.6667, 0.3333, 0.3977], ["C", 0.8333, 0.6667, 0.3977], ["C", 0.8333, 0.1667, 0.3977], ["Si", 1.0, 0.5, 0.3585], ["Si", 0.1667, 0.8333, 0.3585], ["Si", 0.0, 0.0, 0.3585], ["Si", 0.1667, 0.3333, 0.3585], ["Si", 0.3333, 0.6667, 0.3585], ["Si", 0.3333, 0.1667, 0.3585], ["Si", 0.5, 0.5, 0.3585], ["Si", 0.6667, 0.8333, 0.3585], ["Si", 0.5, 1.0, 0.3585], ["Si", 0.6667, 0.3333, 0.3585], ["Si", 0.8333, 0.6667, 0.3585], ["Si", 0.8333, 0.1667, 0.3585], ["C", 0.1667, 0.6667, 0.3455], ["C", 0.3333, 0.0, 0.3455], ["C", 0.1667, 0.1667, 0.3455], ["C", 0.3333, 0.5, 0.3455], ["C", 0.5, 0.8333, 0.3455], ["C", 0.5, 0.3333, 0.3455], ["C", 0.6667, 0.6667, 0.3455], ["C", 0.8333, 0.0, 0.3455], ["C", 0.6667, 0.1667, 0.3455], ["C", 0.8333, 0.5, 0.3455], ["C", 0.0, 0.8333, 0.3455], ["C", 0.0, 0.3333, 0.3455], ["H", 0.1667, 0.6667, 0.3233], ["H", 0.3333, 0.0, 0.3233], ["H", 0.1667, 0.1667, 0.3233], ["H", 0.3333, 0.5, 0.3233], ["H", 0.5, 0.8333, 0.3233], ["H", 0.5, 0.3333, 0.3233], ["H", 0.6667, 0.6667, 0.3233], ["H", 0.8333, 0.0, 0.3233], ["H", 0.6667, 0.1667, 0.3233], ["H", 0.8333, 0.5, 0.3233], ["H", 0.0, 0.8333, 0.3233], ["H", 0.0, 0.3333, 0.3233], ["Si", 0.9942, 0.5038, 0.9994], ["Si", 0.16, 0.8317, 0.9999], ["Si", 0.014, 0.0087, 0.9985], ["Si", 0.1688, 0.3402, 0.0009], ["Si", 0.3279, 0.6652, 0.9966], ["Si", 0.3321, 0.1653, 0.0094], ["Si", 0.5002, 0.4981, 0.9986], ["Si", 0.6656, 0.8356, 0.9986], ["Si", 0.4969, 0.9977, 0.999], ["Si", 0.6639, 0.3241, 0.0001], ["Si", 0.833, 0.6734, 1.0], ["Si", 0.8398, 0.1691, 0.9989], ["C", 0.1643, 0.6668, 0.0123], ["C", 0.3312, 0.9974, 0.0134], ["C", 0.1695, 0.1741, 0.0147], ["C", 0.336, 0.5038, 0.0124], ["C", 0.4971, 0.8321, 0.0116], ["C", 0.5013, 0.3322, 0.0134], ["C", 0.6642, 0.6681, 0.0123], ["C", 0.8376, 0.001, 0.0114], ["C", 0.6675, 0.1617, 0.0127], ["C", 0.8271, 0.5001, 0.0124], ["C", 0.9997, 0.8363, 0.0135], ["C", 0.0004, 0.3379, 0.0127], ["Si", 0.166, 0.6661, 0.0514], ["Si", 0.333, 0.9984, 0.053], ["Si", 0.1662, 0.1678, 0.0535], ["Si", 0.3342, 0.502, 0.0514], ["Si", 0.4996, 0.8326, 0.0511], ["Si", 0.5007, 0.3341, 0.0531], ["Si", 0.6658, 0.6674, 0.0515], ["Si", 0.8337, 0.9992, 0.0511], ["Si", 0.6675, 0.1651, 0.0517], ["Si", 0.8324, 0.5, 0.0516], ["Si", 0.9991, 0.8332, 0.052], ["Si", 0.0001, 0.3347, 0.0518], ["C", 0.1667, 0.5, 0.065], ["C", 0.3333, 0.8333, 0.065], ["C", 0.1667, 1.0, 0.065], ["C", 0.3333, 0.3333, 0.065], ["C", 0.5, 0.6667, 0.065], ["C", 0.5, 0.1667, 0.065], ["C", 0.6667, 0.5, 0.065], ["C", 0.8333, 0.8333, 0.065], ["C", 0.6667, 1.0, 0.065], ["C", 0.8333, 0.3333, 0.065], ["C", 0.0, 0.6667, 0.065], ["C", 0.0, 0.1667, 0.065], ["Si", 0.1667, 0.5, 0.1042], ["Si", 0.3333, 0.8333, 0.1042], ["Si", 0.1667, 1.0, 0.1042], ["Si", 0.3333, 0.3333, 0.1042], ["Si", 0.5, 0.6667, 0.1042], ["Si", 0.5, 0.1667, 0.1042], ["Si", 0.6667, 0.5, 0.1042], ["Si", 0.8333, 0.8333, 0.1042], ["Si", 0.6667, 1.0, 0.1042], ["Si", 0.8333, 0.3333, 0.1042], ["Si", 0.0, 0.6667, 0.1042], ["Si", 0.0, 0.1667, 0.1042], ["C", 0.1667, 0.6667, 0.1172], ["C", 0.3333, 0.0, 0.1172], ["C", 0.1667, 0.1667, 0.1172], ["C", 0.3333, 0.5, 0.1172], ["C", 0.5, 0.8333, 0.1172], ["C", 0.5, 0.3333, 0.1172], ["C", 0.6667, 0.6667, 0.1172], ["C", 0.8333, 0.0, 0.1172], ["C", 0.6667, 0.1667, 0.1172], ["C", 0.8333, 0.5, 0.1172], ["C", 0.0, 0.8333, 0.1172], ["C", 0.0, 0.3333, 0.1172], ["Si", 0.1667, 0.6667, 0.1562], ["Si", 0.3333, 0.0, 0.1562], ["Si", 0.1667, 0.1667, 0.1562], ["Si", 0.3333, 0.5, 0.1562], ["Si", 0.5, 0.8333, 0.1562], ["Si", 0.5, 0.3333, 0.1562], ["Si", 0.6667, 0.6667, 0.1562], ["Si", 0.8333, 0.0, 0.1562], ["Si", 0.6667, 0.1667, 0.1562], ["Si", 0.8333, 0.5, 0.1562], ["Si", 0.0, 0.8333, 0.1562], ["Si", 0.0, 0.3333, 0.1562], ["C", 1.0, 0.5, 0.1691], ["C", 0.1667, 0.8333, 0.1691], ["C", 0.0, 0.0, 0.1691], ["C", 0.1667, 0.3333, 0.1691], ["C", 0.3333, 0.6667, 0.1691], ["C", 0.3333, 0.1667, 0.1691], ["C", 0.5, 0.5, 0.1691], ["C", 0.6667, 0.8333, 0.1691], ["C", 0.5, 1.0, 0.1691], ["C", 0.6667, 0.3333, 0.1691], ["C", 0.8333, 0.6667, 0.1691], ["C", 0.8333, 0.1667, 0.1691], ["Si", 1.0, 0.5, 0.2083], ["Si", 0.1667, 0.8333, 0.2083], ["Si", 0.0, 0.0, 0.2083], ["Si", 0.1667, 0.3333, 0.2083], ["Si", 0.3333, 0.6667, 0.2083], ["Si", 0.3333, 0.1667, 0.2083], ["Si", 0.5, 0.5, 0.2083], ["Si", 0.6667, 0.8333, 0.2083], ["Si", 0.5, 1.0, 0.2083], ["Si", 0.6667, 0.3333, 0.2083], ["Si", 0.8333, 0.6667, 0.2083], ["Si", 0.8333, 0.1667, 0.2083], ["C", 0.1667, 0.6667, 0.2214], ["C", 0.3333, 0.0, 0.2214], ["C", 0.1667, 0.1667, 0.2214], ["C", 0.3333, 0.5, 0.2214], ["C", 0.5, 0.8333, 0.2214], ["C", 0.5, 0.3333, 0.2214], ["C", 0.6667, 0.6667, 0.2214], ["C", 0.8333, 0.0, 0.2214], ["C", 0.6667, 0.1667, 0.2214], ["C", 0.8333, 0.5, 0.2214], ["C", 0.0, 0.8333, 0.2214], ["C", 0.0, 0.3333, 0.2214], ["H", 0.1667, 0.6667, 0.2435], ["H", 0.3333, 0.0, 0.2435], ["H", 0.1667, 0.1667, 0.2435], ["H", 0.3333, 0.5, 0.2435], ["H", 0.5, 0.8333, 0.2435], ["H", 0.5, 0.3333, 0.2435], ["H", 0.6667, 0.6667, 0.2435], ["H", 0.8333, 0.0, 0.2435], ["H", 0.6667, 0.1667, 0.2435], ["H", 0.8333, 0.5, 0.2435], ["H", 0.0, 0.8333, 0.2435], ["H", 0.0, 0.3333, 0.2435], ["O", 0.1111, 0.6342, 0.8988], ["Pr", 0.2164, 0.3527, 0.6967], ["N", 0.9587, 0.7018, 0.8144], ["N", 0.4651, 0.2105, 0.8563], ["N", 0.5496, 0.4946, 0.6051], ["O", 0.2581, 0.7311, 0.8365], ["Pr", 0.951, 0.7365, 0.7573], ["Pr", 0.562, 0.0181, 0.7526], ["N", 0.4982, 0.0072, 0.6054], ["O", 0.8255, 0.3436, 0.9129], ["O", 0.5865, 0.8921, 0.7955], ["N", 0.4221, 0.7717, 0.7338], ["O", 0.1888, 0.157, 0.7261], ["N", 0.4846, 0.624, 0.8488], ["O", 0.0106, 0.3075, 0.7242], ["Ti", 0.0054, 0.8992, 0.8153], ["O", 0.3146, 0.2354, 0.667], ["Pr", 0.0792, 0.1468, 0.8781], ["N", 0.7565, 0.6781, 0.8985], ["Pr", 0.7971, 0.7139, 0.6157], ["N", 0.5025, 0.4733, 0.9635], ["Pr", 0.4547, 0.6488, 0.8012], ["O", 0.2202, 0.0695, 0.9044], ["O", 0.9674, 0.9637, 0.6006], ["O", 0.0612, 0.341, 0.8599], ["O", 0.8646, 0.322, 0.8103], ["Ti", 0.4149, 0.1319, 0.8918], ["Pr", 0.9666, 0.4072, 0.7645], ["N", 0.2034, 0.944, 0.8122], ["O", 0.8351, 0.6896, 0.9662], ["O", 0.6474, 0.2963, 0.9667], ["Pr", 0.4556, 0.009, 0.8325], ["Pr", 0.5872, 0.7631, 0.6974], ["O", 0.1557, 0.839, 0.9668], ["O", 0.5689, 0.2293, 0.7202], ["Pr", 0.783, 0.2664, 0.6968], ["O", 0.7838, 0.7629, 0.6602], ["Pr", 0.9178, 0.3624, 0.631], ["O", 0.4783, 0.9919, 0.9654], ["O", 0.4661, 0.7721, 0.6566], ["N", 0.5167, 0.1535, 0.7908], ["Pr", 0.6683, 0.115, 0.9345], ["Pr", 0.4818, 0.6273, 0.937], ["O", 0.0543, 0.6356, 0.727], ["Pr", 0.5974, 0.4712, 0.7364], ["Pr", 0.9415, 0.7068, 0.6853], ["O", 0.5134, 0.3036, 0.9128], ["Pr", 0.9467, 0.6901, 0.8717], ["O", 0.8562, 0.1797, 0.9652], ["O", 0.8006, 0.4828, 0.7633], ["N", 0.795, 0.7299, 0.7256], ["O", 0.7232, 0.0183, 0.7103], ["Pr", 0.5563, 0.464, 0.8731], ["O", 0.0576, 0.2938, 0.6603], ["Pr", 0.4091, 0.5777, 0.6251], ["O", 0.5203, 0.4804, 0.7818], ["Pr", 0.2781, 0.8209, 0.9332], ["O", 0.8208, 0.146, 0.7637], ["Pr", 0.6627, 0.9795, 0.6317], ["Pr", 0.5214, 0.2681, 0.6295], ["O", 0.1208, 0.8158, 0.5988], ["O", 0.1739, 0.3404, 0.9672], ["N", 0.4705, 0.9943, 0.8989], ["Ti", 0.2456, 0.7442, 0.7425], ["O", 0.1765, 0.351, 0.603], ["Ti", 0.1514, 0.7463, 0.8089], ["O", 0.2794, 0.4179, 0.9087], ["Pr", 0.8196, 0.0761, 0.808], ["N", 0.642, 0.7957, 0.6024], ["O", 0.0092, 0.5289, 0.5993], ["O", 0.6645, 0.8381, 0.9639], ["O", 0.1745, 0.8868, 0.6713], ["N", 0.3172, 0.659, 0.9608], ["Pr", 0.2512, 0.5625, 0.8704], ["N", 0.8648, 0.0616, 0.9021], ["Pr", 0.2982, 0.1168, 0.775], ["Pr", 0.1299, 0.1501, 0.6299], ["O", 0.3143, 0.6822, 0.5997], ["O", 0.8721, 0.4838, 0.6698], ["O", 0.7685, 0.4746, 0.855], ["O", 0.9715, 0.9696, 0.7819], ["O", 0.9737, 0.5055, 0.9657], ["Pr", 0.9259, 0.0567, 0.7344], ["N", 0.0685, 0.043, 0.965], ["O", 0.185, 0.6422, 0.7793], ["O", 0.7115, 0.3468, 0.6001], ["N", 0.2743, 0.9306, 0.747], ["Pr", 0.2929, 0.2379, 0.9442], ["N", 0.931, 0.9477, 0.8459], ["N", 0.315, 0.1505, 0.605], ["O", 0.6798, 0.1873, 0.6558], ["Pr", 0.8789, 0.9013, 0.9391], ["Pr", 0.7061, 0.8682, 0.8719], ["Pr", 0.8224, 0.2862, 0.8662], ["O", 0.4594, 0.5147, 0.7061], ["Pr", 0.0528, 0.4023, 0.9357], ["O", 0.8433, 0.1589, 0.6017], ["Pr", 0.2865, 0.8491, 0.6293], ["Pr", 0.747, 0.4895, 0.9384], ["O", 0.6899, 0.0562, 0.8473], ["Pr", 0.3208, 0.0778, 0.6998], ["Pr", 0.6788, 0.3913, 0.8064]]}, "definitions": "The barrier for holes is the channel's valence edge less the insulator's, and that for electrons is the insulator's conduction edge less the channel's. By our own rule, the glass's valence edge passes over one filled level for every 20 anions, which in oxides usually puts it 0.2 to 0.7 eV under the highest, and with nitrogen can put it further. Its conduction edge passes over up to as many empty levels that are spread over fewer than ten atoms.", "run_times": ["r²SCAN and HSE06 on the channel's crystal in our DFT code (8 atoms): 8 s on 16 vCPUs (Intel Xeon).", "melt, quench and vibrations of the glass with PET-MAD, 6 runs (94 atoms): 745 to 2,291 s each on 4 vCPUs (AMD EPYC, Intel Xeon).", "r²SCAN relaxation of the glass in our DFT code, 6 runs (94 atoms): 591 to 1,099 s each on 16 vCPUs (Intel Xeon).", "levels of the glass in our DFT code, once with HSE06 and twice with dielectric-dependent PBE0, 6 runs (94 atoms): 451 to 552 s each on 16 vCPUs (Intel Xeon).", "melt and quench of the insulator on the channel with PET-MAD, 10 runs (270 atoms): 620 to 3,597 s each on 16 vCPUs (AMD EPYC, Intel Xeon).", "r²SCAN relaxation of the stack in our DFT code, 10 runs (366 atoms): 353 to 1,117 s each on 16 vCPUs (AMD EPYC, Intel Xeon)."]}